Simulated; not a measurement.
{"formula": "Mn2Fe2Co2GaAl", "space_group": "P-4m2", "property": "optical response and colour of a metal", "method": {"name": "r²SCAN", "program": "dft", "known_error": "In our tests on 21 metals, its reflectance near 633 nm missed the measured one by 4 percentage points in the median, but by 19 to 28 in copper, TiN and AuAl₂, and in an earlier test by 38 in VN."}, "notes": ["The spectrum is that of independent particles, without local fields or spin–orbit coupling. The free electrons' damping isn't calculated, but taken as 0.1 eV. The transitions between bands are smeared by 0.1 eV, and their lifetimes, which would smooth peaks and dips, are left out.", "A reflectance is a flat surface's at normal incidence, and the colour is that of its mirror reflection in daylight. They and ε are means over polarisations. The film is free-standing and has that mean ε, and the sunlight is AM1.5G. The sphere is far smaller than the wavelength, and a value for a range is a mean over photon energy. The dip is the lowest clear local minimum from 390 to 750 nm, and its place is only rough.", "These are the figures of the magnetic order that is given, and can change much with that order. The plasma energy and colour can be far off if the moments are false.", "The lowest plasmon is taken as the first energy at which ε₁ rises through zero with an ε₂ under 2, or under 5 if that zero is sharp. The strongest peak of energy loss can lie far higher. Over 8 eV ε₁ often grazes zero, so the plasmon can be many eV wide, and another zero could have counted. Its energy hasn't been tested against measurement.", "The remaining notes are on the crystal's structure and ground state.", "r²SCAN puts the magnetic metals Cr, Fe and Co too low in energy beside many of their compounds, so one that has been made can seem unstable, most of all where that element is among its competing phases.", "r²SCAN can give a metal moments that are too large, or that the real one lacks, and can choose the wrong order."], "caution": "The crystal's structure or ground state is in some doubt; see the notes after the results.", "structure": {"cell": {"a": 4.082, "c": 5.779}, "sites": [["Mn", "1a", 0, 0, 0], ["Mn", "1c", 0.5, 0.5, 0.5], ["Fe", "2g", 0, 0.5, 0.2511], ["Co", "2g", 0, 0.5, 0.7494], ["Ga", "1b", 0.5, 0.5, 0], ["Al", "1d", 0, 0, 0.5]], "relaxed_in": "r²SCAN", "starting_structure": "a calculated one from the Open Quantum Materials Database"}, "values": {"unscreened_plasma_energy_of_free_electrons_eV": 3.23, "polarisation_of_plasmon_and_onset": "none, as they are those of the mean ε", "lowest_plasmon_eV": 16.48, "interband_onset_eV": null, "reflectance_percent": {"450 nm": 40, "550 nm": 55, "633 nm": 56, "650 nm": 57}, "permittivity_at_633_nm": {"ε1": 2.7, "ε2": 25}, "dip_in_reflectance": {"wavelength_nm": 440, "reflectance_percent": 39}, "interband_ε2": {"0.5 eV": 33, "0.75 eV": 14, "1 eV": 18, "1.25 eV": 22, "1.5 eV": 29, "2 eV": 24, "3 eV": 19, "5 eV": 8.1}, "colour_CIELAB": {"L*": 79, "a*": -8, "b*": 10, "C*": 13}, "sunlight_absorbed_by_an_opaque_piece_percent": 46, "daylight_through_a_10_nm_film_percent": 19, "width_of_hyperbolic_range_eV": 0.0, "absorption_of_a_small_sphere_in_water_um2_per_um3": {"400 to 700 nm": 13, "700 to 1350 nm": 3.6}, "mean_interband_ε2_from_800_to_2500_nm": 21}, "ground_state": {"method": "r²SCAN", "program": "dft", "energy_above_hull_meV_per_atom": 161, "magnetic_order": "ferrimagnetic", "kind_of_order_is_decided_in_this_method": false}, "notes_on_the_results": {"notes": ["The free electrons' plasma energy is 3.23 eV (3.2 across c and 3.3 along c). The mean ε₁ first rises through zero at 0.74 eV, but with an ε₂ of 17 that is too damped to count as a plasmon. The lowest zero that is sharp, or has little loss, is the plasmon at 16.48 eV.", "Up to 8 eV, the mean ε₂ of the transitions between bands has local peaks of 31 at 1.6 eV and 22 at 3.1 eV. It is already over 1 at 0.3 eV, the lowest energy that is looked at, so no onset is given. A clear window, in which it stays under 1 just above the plasmon, is looked for only where the plasmon lies under 5 eV.", "Between 0.5 and 5 eV, a small sphere of it in water absorbs with its most prominent peak at 2.68 eV, where its cross-section for each volume is 23 μm² per μm³ and ε is −0.33 + 11i. By 5 eV that cross-section has risen further, to 57. The sphere's plasmon needs ε₁ near −3.5 and a small ε₂.", "From 6.22 eV to 6.37 eV, ε₁ is negative for one polarisation and positive for another, and that is the widest of several such stretches. But to count as hyperbolic it has to be larger in size than ε₂ in both, and no such range is 0.05 eV wide. Within that stretch it comes nearest at 6.28 eV, where ε is −0.35 + 7.1i across c and 0.18 + 7.1i along c.", "The remaining notes are on the crystal's structure and ground state.", "The magnetic order is undecided, since the lowest states are too close to rank with confidence."]}, "run_times": {"this_property": ["r²SCAN single point with independent-particle optics (8 atoms, 864 k-points, 125 bands, k·p interpolation between the k-points, spin-polarised): 4.0 min on 4 vCPUs (AMD EPYC)."]}}